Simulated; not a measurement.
{"formula": "Mo2Se3S", "space_group": "P-6m2", "property": "vacancy", "of": {"defect": "Se vacancy", "site": ["Se", "2g", 0, 0, 0.3102], "charge": 0}, "method": {"name": "r²SCAN+rVV10 supercell, relaxed in a fixed cell", "program": "dft", "known_error": "In 25 pure metals the vacancy's energy was 0.3 eV from the measured one on average and up to 1.1 eV off, and five vacancies other than O's in compounds with a gap were 0.2 to 1.1 eV too low; no alloy or metallic compound was checked, and of magnetic compounds only two oxides, whose O vacancies were 0.3 and 0.9 eV too high."}, "notes": ["It is in a supercell of 108 atoms that repeats every 9.8 Å.", "In the compound the chemical potential of Se is at most its element's, and wherever it is lower, the vacancy costs less by as much.", "Only the neutral defect was calculated, though in a crystal with a gap a charged one may cost less.", "An element's sites are numbered in the order in which the structure lists them."], "caution": "The crystal's structure or ground state is in some doubt; see the notes after the results.", "structure": {"cell": {"a": 3.27, "c": 25.868}, "sites": [["Mo", "1a", 0, 0, 0], ["Mo", "1b", 0, 0, 0.5], ["Mo", "2h", "1/3", "2/3", 0.2456], ["Se", "2g", 0, 0, 0.1811], ["Se", "2g", 0, 0, 0.3102], ["Se", "2h", "1/3", "2/3", 0.4355], ["S", "2h", "1/3", "2/3", 0.059]], "relaxed_in": "r²SCAN+rVV10", "starting_structure": "a calculated one from the Alexandria database"}, "values": {"formation_energy_with_its_atom_put_in_its_element_eV": 2.89, "the_same_with_no_atom_moved_eV": 3.11, "element_as": "trigonal Se (space group P3_121)", "change_of_net_moment_muB": 0.0}, "ground_state": {"method": "r²SCAN+rVV10", "program": "dft", "energy_above_hull_meV_per_atom": 9, "magnetic_order": "none"}, "notes_on_the_results": {"notes": ["Of the sites that DFT relaxed, the cheapest is Se2.", "Relaxing moves the nearest atoms: 3 Mo by 0.04 Å inwards.", "The crystal's gap in r²SCAN+rVV10 is 0.44 eV, and the vacancy leaves no level deep in it, and no free electrons or holes. Its filled levels lie in the valence band or near it, so any electrons that it frees lie that low, which doesn't rule out a deep donor.", "A learned potential (PET-OMat) gave DFT its first guesses, and found no other low minimum by pushing the atoms around this vacancy. Also relaxed: Se3, at the same energy (its largest move is Mo's 0.09 Å); Se1, 0.01 eV higher (its largest move is Mo's 0.09 Å).", "The remaining notes are on the crystal's structure and ground state.", "The crystal's relaxation began in space group P3m1 with 12 atoms in the primitive cell, and ended within 0.03 Å of the higher symmetry of space group P-6m2.", "In r²SCAN+rVV10, a gap as narrow as this crystal's is often half the real one, or less."]}, "run_times": {"this_property": ["The learned potential PET-OMat, relaxations of a supercell with a vacancy (107 atoms, 3 defect positions): 2.0 min on 16 vCPUs (AMD EPYC).", "r²SCAN+rVV10 relaxation in a fixed cell, 4 runs (9 k-points): from 91 s (108 atoms, 4 steps) to 3.2 min (107 atoms, 8 steps) on 16 vCPUs (AMD EPYC), summing to 9.8 min.", "r²SCAN+rVV10 single point, 12 runs (107 atoms): from 56 s (9 k-points) to 2.7 min (32 k-points) on 16 vCPUs (AMD EPYC), summing to 24 min.", "r²SCAN+rVV10 single point (12 atoms, 81 k-points): 14 s on 4 vCPUs (AMD EPYC).", "Together these used 9.5 vCPU-hours.", "Its runs, timed or not, include those on the perfect crystal, but not any shared ones behind its element's energy."]}}